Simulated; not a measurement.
{"formula": "Ge2TeSe", "space_group": "Pm", "property": "Raman spectrum", "method": {"name": "harmonic modes at Γ, from force constants by displacements in r²SCAN+rVV10", "program": "The DFT code, with our own scripts for the modes and their symmetries", "known_error": "In our tests on 8 metals, half of 23 measured Raman lines were met within 2.1%, but three were 13 to 15% off."}, "notes": ["Only a few kinds of bond are examined in naming a mode's motion, so it may also stretch others.", "The lines' areas aren't calculated.", "The k-points can move a metal's low modes far: in our tests a denser mesh raised one by half in one metal, and made a large imaginary one real in another.", "The values leave out spin–orbit coupling."], "caution": "Some of these results are doubtful; see the notes after them.", "values": {"lines_allowed_by_symmetry": 9, "strongest_line_cm-1": null, "strongest_line_percent_of_area": null, "strongest_line_efficiency_1e-9_per_cm_per_sr": null, "total_efficiency_1e-9_per_cm_per_sr": null, "lines": [{"frequency_cm-1": 61, "symmetry": "A″", "kinetic_energy_and_motion": "Ge 57%, Te 27%, Se 16%"}, {"frequency_cm-1": 62, "symmetry": "A′", "kinetic_energy_and_motion": "Ge 40%, Te 30%, Se 30%"}, {"frequency_cm-1": 85, "symmetry": "A′", "kinetic_energy_and_motion": "Te 61%, Ge 28%"}, {"frequency_cm-1": 93, "symmetry": "A′", "kinetic_energy_and_motion": "Ge 74%, Se 16%"}, {"frequency_cm-1": 105, "symmetry": "A″", "kinetic_energy_and_motion": "Ge 52%, Te 32%, Se 16%"}, {"frequency_cm-1": 111, "symmetry": "A″", "kinetic_energy_and_motion": "Ge 50%, Se 45%; stretches Ge–Se"}, {"frequency_cm-1": 121, "symmetry": "A′", "kinetic_energy_and_motion": "Ge 77%, Te 21%"}, {"frequency_cm-1": 162, "symmetry": "A′", "kinetic_energy_and_motion": "Se 51%, Ge 46%; stretches Ge–Se"}, {"frequency_cm-1": 178, "symmetry": "A′", "kinetic_energy_and_motion": "Ge 53%, Se 45%; stretches Ge–Se"}], "optical_modes_by_where_symmetry_allows_them": {"Raman and infrared": "6A′ + 3A″"}}, "structure": {"cell": {"a": 4.276, "b": 4.045, "c": 5.91, "beta": 94.32}, "sites": [["Ge", "1a", 0, 0, 0], ["Ge", "1b", 0.4645, 0.5, 0.4688], ["Te", "1a", 0.9223, 0, 0.5162], ["Se", "1b", 0.3965, 0.5, 0.03]], "relaxed_in": "r²SCAN+rVV10", "starting_structure": "an ordered model of a disordered alloy, made by putting other elements into a structure from the Materials Project or the Crystallography Open Database and relaxing it with the learned potential PET-OMat"}, "ground_state": {"method": "r²SCAN+rVV10", "program": "dft", "energy_above_hull_meV_per_atom": 58, "magnetic_order": "none"}, "notes_on_the_results": {"notes": ["In r²SCAN+rVV10 the crystal has no gap, so any laser would be in resonance.", "A separate calculation of its harmonic spectrum, by frozen waves, found no imaginary mode at its own wavevectors.", "The remaining notes are on the crystal's structure and ground state.", "The ground state's bands, in r²SCAN+rVV10, touch or overlap only slightly, and that functional can close a real gap."]}, "run_times": {"this_property": ["r²SCAN+rVV10 finite-difference Γ-point phonons with their ground state (4 atoms, 1,936 k-points): 6.4 min on 16 vCPUs (AMD EPYC)."]}}